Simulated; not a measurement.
{"formula": "Na2VO(P2O7)", "space_group": "P4bm", "property": "a calculation that gave no result", "of": {"calculation": "magnetocrystalline anisotropy", "settings": {"functional": "r2SCAN", "self-consistent": false}}, "method": {"name": "magnetocrystalline anisotropy, for the crystal as relaxed in r²SCAN+U (U = 1 eV on V)", "program": "dft"}, "notes": ["The remaining notes are on the crystal's structure and ground state.", "A real form can lie above another if it is made at high pressure or temperature. DFT can also misrank two forms, as r²SCAN puts rutile above anatase, and hcp Co above bcc.", "r²SCAN+U can choose the wrong magnetic order, or give one to a crystal that really has none.", "A U can give moments to a compound with one d electron that really has none, as it does the metal SrVO₃, and VO₂, whose ions really pair."], "caution": "The crystal's structure or ground state is in some doubt; see the notes after the results.", "structure": {"cell": {"a": 8.251, "c": 4.88}, "sites": [["Na", "4c", 0.1744, 0.6744, 0], ["V", "2a", 0, 0, 0.4469], ["P", "4c", 0.3707, 0.8707, 0.4607], ["O", "2a", 0, 0, 0.7727], ["O", "2b", 0.5, 0, 0.3385], ["O", "4c", 0.3719, 0.8719, 0.7658], ["O", "8d", 0.0772, 0.2127, 0.3236]], "relaxed_in": "r²SCAN+U (U = 1 eV on V)", "starting_structure": "a calculated one from the Materials Project"}, "ground_state": {"method": "r²SCAN+U", "program": "dft", "energy_above_hull_meV_per_atom": 48, "magnetic_order": "antiferromagnetic"}, "notes_on_the_results": {"notes": ["The anisotropy is not settled, since the spins' response to spin–orbit coupling could not be solved in second variation. Self-consistent runs, which don't need that response, weren't made.", "The remaining notes are on the crystal's structure and ground state.", "Another structure of this formula, one from the Materials Project in space group P2_1/c, lies 38 meV per atom below the crystal."]}, "run_times": {"this_calculation": ["r²SCAN single point with force-theorem magnetic anisotropy, stopped by an error (26 atoms, 45 k-points, spin-polarised): 45 s on 16 vCPUs (AMD EPYC).", "r²SCAN single point (26 atoms, 45 k-points, spin-polarised): 60 s on 4 vCPUs (AMD EPYC).", "pymatgen, Ewald sums of magnetic dipoles: 1 s on 4 vCPUs (AMD EPYC).", "Together these used 16 vCPU-minutes."]}}